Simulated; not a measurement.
{"formula": "LiSr2Pb2", "space_group": "C2/m", "property": "relaxed structure and formation energy", "method": {"name": "r²SCAN", "program": "our DFT code", "known_error": "On alloys and other crystals with few anions or none in our tests, it missed measured formation enthalpies by 0.05 eV per atom and volumes by 1.5% on average. Its competing phases and elements may have used any of our builds. Put on one zero, their energies agreed within 0.13 meV per atom in nine of ten, but about one magnetic run in fifty ended in another state."}, "notes": ["A learned potential took the relaxation's first steps, and DFT finished it. No distortion of lower symmetry was looked for, except any that an order of spins or orbitals brings, so the crystal may be unstable against one.", "The values with spin–orbit coupling rest on a further run, with no atom moved. All the others leave it out. In our tests on six compounds, our DFT code and VASP differed by 0.01 eV per atom on average in the coupling's effect on the formation energy.", "The hull is built from a list of measured and predicted phases of these elements, in the same method. Most of those were relaxed by a learned potential and then loosely by DFT, which in a few left the potential's cell as it was.", "Without spin–orbit coupling, which lowers free atoms of Tl, Pb, Bi and Po, the cohesive energy is too high.", "The states at the Fermi level are averaged over about 0.1 eV.", "A label such as Sr1 counts that element's sites, in the structure's order.", "The formation energy is relative to bcc Li, fcc Sr (ferromagnetic in r²SCAN, unlike the real metal; the moments lower that metal by about 8 meV per Sr atom) and fcc Pb.", "Our list of phases has no other structure of this formula, so none was compared."], "structure": {"cell": {"a": 12.213, "b": 4.962, "c": 12.078, "beta": 117.96}, "sites": [["Li", "4i", 0.2237, 0, 0.3622], ["Sr", "4i", 0.3164, 0, 0.8982], ["Sr", "4i", 0.4845, 0, 0.6637], ["Pb", "4i", 0.0162, 0, 0.8788], ["Pb", "4i", 0.1424, 0, 0.5717]], "relaxed_in": "r²SCAN", "before_relaxation": {"source": "a calculated one from the Alexandria database", "space_group": "C2/m", "cell": {"a": 12.232, "b": 5.003, "c": 12.09, "beta": 117.81}, "sites": [["Li", "4i", 0.2226, 0, 0.3611], ["Sr", "4i", 0.3171, 0, 0.8986], ["Sr", "4i", 0.4879, 0, 0.6652], ["Pb", "4i", 0.0166, 0, 0.8773], ["Pb", "4i", 0.1447, 0, 0.5704]]}}, "values": {"formation_energy_eV_per_atom": -0.64, "energy_above_hull_meV_per_atom": 10, "cohesive_energy_eV_per_atom": 2.8, "band_gap_eV": 0.0, "states_at_fermi_level_per_eV_per_atom": 0.44, "unenhanced_sommerfeld_coefficient_mJ_per_K2_per_mol_of_atoms": 1.03, "density_g_per_cm3": 6.13, "volume_Å3_per_atom": 32.33, "magnetic_order": "none", "formation_energy_with_spin_orbit_eV_per_atom": -0.677, "band_gap_with_spin_orbit_eV": 0.0, "states_at_fermi_level_with_spin_orbit_per_eV_per_atom": 0.45, "dimensions_of_bonding": 3, "is_polar": false, "nearest_neighbours_Å": {"Li–Pb": 2.87, "Li–Sr": 3.46, "Sr–Pb": 3.48}, "neighbours": {"Li": "4 Pb (2 at 2.87, 1 at 3.01 and 1 at 3.12 Å) and 6 Sr at 3.46 to 3.85 Å", "Sr1": "6 Pb (1 at 3.49, 2 at 3.53 and 3 at 3.56 Å), 2 Li at 3.85 Å and 4 Sr (1 at 3.98, 1 at 4.21 and 2 at 4.31 Å)", "Sr2": "4 Li (2 at 3.46, 1 at 3.54 and 1 at 3.72 Å) and 7 Pb at 3.48 to 3.79 Å", "Pb1": "1 Li at 3.01 Å, 1 Pb at 3.13 Å and 7 Sr (2 at 3.48, 2 at 3.53 and 3 at 3.56 Å)", "Pb2": "3 Li (2 at 2.87 and 1 at 3.12 Å), 1 Pb at 3.07 Å and 6 Sr at 3.49 to 3.79 Å"}, "shortest_distances_of_other_pairs_Å": {"Li–Li": 3.96}, "lowest_mixture_of_other_formulas": [{"formula": "LiSr3Pb3", "space_group": "C2/m", "share_of_atoms": 0.84, "formation_energy_eV_per_atom": -0.674, "structure_is_from": "Alexandria"}, {"formula": "Li2SrPb", "space_group": "Pmmn", "share_of_atoms": 0.16, "formation_energy_eV_per_atom": -0.52, "structure_is_from": "Alexandria"}], "energy_above_that_mixture_meV_per_atom": 10}, "notes_on_the_results": {"notes": ["The relaxed crystal is itself among the listed phases, one from Alexandria.", "No moments survive from a start with parallel spins."]}, "run_times": {"relaxation_and_ground_state": ["The learned potential PET-MAD, first guess at the structure, which DFT may not use (10 atoms): 17 s on 4 vCPUs (AMD EPYC).", "Our DFT code, r²SCAN single point, 2 runs (10 atoms): 18 s (30 k-points, spin-polarised) and 18 s (120 k-points, light settings) on 4 vCPUs (Intel Xeon).", "Our DFT code, r²SCAN single point, 2 runs (10 atoms): 6 s (300 k-points) and 8 s (120 k-points, spin-polarised, light settings) on 16 vCPUs.", "Our DFT code, r²SCAN relaxation (10 atoms, 128 k-points, 5 steps): 24 s on 16 vCPUs (Intel Xeon).", "Our DFT code, r²SCAN single point with band energies (10 atoms, 192 k-points, bands at 236 k-points): 25 s on 16 vCPUs (Intel Xeon).", "Our DFT code, r²SCAN single point with density of states (10 atoms, 64 k-points, 512-point k-mesh for the density of states): 21 s on 16 vCPUs (Intel Xeon).", "Our DFT code, r²SCAN+SOC single point with density of states (10 atoms, 64 k-points, 512-point k-mesh for the density of states): 55 s on 16 vCPUs (Intel Xeon).", "Together these used 41 vCPU-minutes."]}}